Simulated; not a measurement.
{"material": "amorphous Ti₀.₆Nb₀.₄O₂.₂ on InGaAs₂", "family": "amorphous insulators on silicon, germanium and other cubic channels", "design": {"channel": "InGaAs2", "host": "Ti", "guest": "Nb", "share": 0.4, "nitrogen": 0}, "what": "one periodic stack of amorphous Ti₀.₆Nb₀.₄O₂.₂ and InGaAs₂(001), with two interfaces", "formula": "Ga24In24Nb18Ti27As40O111", "method": "A stack is periodic, with two abrupt interfaces on InGaAs₂(001), and has no native oxide, interlayer, hydrogen or fixed charge. Both of the channel's faces end in Ga and In. The insulator has just enough extra anions to take the electrons of the faces' cut bonds. The channel is an unstrained, ordered cell of eight atoms, and not a random alloy. The insulator was melted and quenched between the faces by the learned potential PET-MAD, with every mass set to 25 u, under restraints that keep the channel whole, its back bonds free of anions, the anions apart and the film unpolarised. Then r²SCAN relaxed it for up to about eight steps at one k-point, with the channel's inner planes held, and lined up the two sides by the potentials at their atoms. The insulator's edges are medians over 6 cells of the glass alone, which PET-MAD quenched and r²SCAN relaxed. They are from PBE0 with 1/ε∞ of exact exchange, in one snapshot of PET-MAD's zero-point and 300 K vibrations. The channel's edges are HSE06's at r²SCAN's lattice, with the valence edge raised as spin–orbit coupling raises r²SCAN's. The code is our DFT code, but for the channel's lattice and spin–orbit shift and the glass's ε∞, which are VASP's.", "check_against_measurements": {"summary": "This method failed its check, against internal photoemission from one group on 12 channels and photoemission from seven groups on silicon. Between channels, a change in the insulator's conduction edge over the channel's valence edge was 0.68 eV off (root mean square), where 0.5 was allowed and predicting no change gives 0.70. A change of insulator was 0.69 eV off for electrons, against 0.64, and 0.87 for holes, against 0.92. Without silica, both were about twice as far off as predicting no change. Against internal photoemission, the conduction edges of insulators other than silica lay 0.5 eV too low on silicon, on average, and 0.5 eV too high on germanium. Barriers for holes were 0.7 eV too high on average, and Al₂O₃'s and HfO₂'s on silicon 0.9 to 2.3 eV too high. Nine of the alloy channels weren't compared, SiGe among them. The channel's gap, which the barrier for electrons subtracts, is unchecked, as are the density, the permittivity and the bonds.", "properties": {}}, "caveats": ["The potential feels no long-range field, and it sets where the ions near the interface end up, and so the interface's dipole. Melting eight pairs again in r²SCAN moved their mean barriers by up to 0.7 eV, and the standard errors leave that out.", "A stack has a gap if r²SCAN gives it over 0.3 eV at its one k-point. The others are averaged in, and the mean is unsound if they are the majority.", "By our own rule, a cell is partly crystallised if its cations' strongest Bragg peak is over half a perfect crystal's. Glassy ones have 0.15 to 0.4 of it, and some lie between.", "The hybrid's gaps of these glasses can miss those of real films by about 2 eV either way. Silica's is 9.9 eV against a measured 8.9 (Afanas'ev and Stesmans, 2000)."], "this_stack": {"electron_barrier_ev": 1.595, "hole_barrier_ev": 2.887, "r2scan_gap_at_one_k_point_ev": 1.236}, "mean_of_all_stacks": {"electron_barrier_ev": 1.382, "hole_barrier_ev": 3.1, "percent_with_a_gap": 100.0}, "partly_crystallised": false, "strongest_bragg_peak_of_the_cations": 0.215, "mean_atom_of_the_channel_faces": {"bonds_to_insulator_anions": 2.312, "bonds_to_insulator_cations": 0.062, "bonds_along_the_face": 0.0, "share_with_under_four_bonds": 0.0}, "largest_force_left_ev_angstrom": 0.206, "quench_ps": 14.4, "structure_from_learned_potential": {"lattice_angstrom": [[11.782, 0.0, 0.0], [0.0, 11.782, 0.0], [0.0, 0.0, 32.728]], "sites_fractional": [["Ga", 0.9635, 0.9918, 0.4466], ["In", 0.2525, 0.2365, 0.4608], ["Ga", 0.0095, 0.5078, 0.4422], ["In", 0.263, 0.7881, 0.4468], ["Ga", 0.4929, 0.003, 0.4446], ["In", 0.7046, 0.2122, 0.4637], ["Ga", 0.5043, 0.5358, 0.4471], ["In", 0.728, 0.7282, 0.4556], ["As", 0.1353, 0.375, 0.4061], ["As", 0.373, 0.1288, 0.4044], ["As", 0.102, 0.8817, 0.4043], ["As", 0.3808, 0.6446, 0.4019], ["As", 0.6069, 0.3706, 0.4125], ["As", 0.8709, 0.1412, 0.4077], ["As", 0.618, 0.8735, 0.4065], ["As", 0.8766, 0.6284, 0.4051], ["Ga", 0.005, 0.2564, 0.3622], ["In", 0.2446, 0.9994, 0.3592], ["Ga", 0.9946, 0.7473, 0.3599], ["In", 0.2534, 0.5043, 0.3595], ["Ga", 0.499, 0.2529, 0.3619], ["In", 0.7519, 0.002, 0.3614], ["Ga", 0.5045, 0.7581, 0.3589], ["In", 0.7447, 0.4926, 0.3628], ["As", 0.1151, 0.125, 0.315], ["As", 0.385, 0.375, 0.315], ["As", 0.1151, 0.625, 0.315], ["As", 0.385, 0.875, 0.315], ["As", 0.6151, 0.125, 0.315], ["As", 0.885, 0.375, 0.315], ["As", 0.6151, 0.625, 0.315], ["As", 0.885, 0.875, 0.315], ["Ga", 0.0, 0.0, 0.27], ["In", 0.25, 0.25, 0.27], ["Ga", 0.0, 0.5, 0.27], ["In", 0.25, 0.75, 0.27], ["Ga", 0.5, 0.0, 0.27], ["In", 0.75, 0.25, 0.27], ["Ga", 0.5, 0.5, 0.27], ["In", 0.75, 0.75, 0.27], ["As", 0.1151, 0.375, 0.225], ["As", 0.385, 0.125, 0.225], ["As", 0.1151, 0.875, 0.225], ["As", 0.385, 0.625, 0.225], ["As", 0.6151, 0.375, 0.225], ["As", 0.885, 0.125, 0.225], ["As", 0.6151, 0.875, 0.225], ["As", 0.885, 0.625, 0.225], ["Ga", 0.0, 0.25, 0.18], ["In", 0.25, 0.0, 0.18], ["Ga", 0.0, 0.75, 0.18], ["In", 0.25, 0.5, 0.18], ["Ga", 0.5, 0.25, 0.18], ["In", 0.75, 0.0, 0.18], ["Ga", 0.5, 0.75, 0.18], ["In", 0.75, 0.5, 0.18], ["As", 0.1151, 0.125, 0.135], ["As", 0.385, 0.375, 0.135], ["As", 0.1151, 0.625, 0.135], ["As", 0.385, 0.875, 0.135], ["As", 0.6151, 0.125, 0.135], ["As", 0.885, 0.375, 0.135], ["As", 0.6151, 0.625, 0.135], ["As", 0.885, 0.875, 0.135], ["Ga", 0.0024, 0.9961, 0.0897], ["In", 0.2582, 0.2445, 0.0895], ["Ga", 0.0073, 0.4872, 0.0902], ["In", 0.246, 0.7533, 0.0908], ["Ga", 0.5022, 0.9975, 0.0907], ["In", 0.7476, 0.259, 0.0899], ["Ga", 0.4978, 0.5014, 0.0898], ["In", 0.755, 0.7444, 0.0893], ["As", 0.1381, 0.3805, 0.0444], ["As", 0.3909, 0.1155, 0.0422], ["As", 0.1193, 0.8719, 0.0407], ["As", 0.3782, 0.6266, 0.0476], ["As", 0.6182, 0.3874, 0.0426], ["As", 0.8946, 0.1342, 0.0492], ["As", 0.6218, 0.8783, 0.0462], ["As", 0.8784, 0.5995, 0.046], ["Ga", 0.0484, 0.2212, 0.0089], ["In", 0.276, 0.9781, 0.9929], ["Ga", 0.0174, 0.7081, 0.0089], ["In", 0.2547, 0.5215, 0.9913], ["Ga", 0.5261, 0.2383, 0.0036], ["In", 0.7381, 0.0324, 0.0072], ["Ga", 0.4941, 0.7567, 0.0059], ["In", 0.739, 0.5098, 0.9866], ["O", 0.3772, 0.6105, 0.9523], ["Ti", 0.9709, 0.2814, 0.5009], ["O", 0.1962, 0.3642, 0.692], ["O", 0.1076, 0.8626, 0.8391], ["Ti", 0.5994, 0.9482, 0.8038], ["Nb", 0.5005, 0.1941, 0.7459], ["O", 0.9298, 0.4032, 0.4729], ["O", 0.0788, 0.7913, 0.6416], ["O", 0.944, 0.5, 0.9114], ["O", 0.451, 0.0281, 0.543], ["O", 0.954, 0.0746, 0.823], ["Ti", 0.3118, 0.7205, 0.6893], ["O", 0.3395, 0.5651, 0.6877], ["O", 0.5724, 0.0689, 0.7713], ["O", 0.1753, 0.723, 0.7183], ["Ti", 0.6649, 0.4, 0.5624], ["O", 0.6996, 0.5606, 0.9216], ["Nb", 0.1662, 0.8727, 0.895], ["Nb", 0.2085, 0.0182, 0.7219], ["Ti", 0.0683, 0.4092, 0.667], ["O", 0.9957, 0.9945, 0.504], ["Nb", 0.516, 0.6099, 0.9298], ["O", 0.1128, 0.5254, 0.8437], ["O", 0.1064, 0.0376, 0.8834], ["Ti", 0.3272, 0.7011, 0.5781], ["O", 0.7278, 0.827, 0.9274], ["Nb", 0.0307, 0.6703, 0.7258], ["O", 0.646, 0.2289, 0.5347], ["O", 0.1351, 0.6968, 0.8909], ["O", 0.0901, 0.21, 0.4809], ["Ti", 0.1377, 0.3783, 0.8365], ["Nb", 0.3509, 0.4058, 0.6846], ["O", 0.7891, 0.7474, 0.5196], ["O", 0.3147, 0.7445, 0.6326], ["O", 0.2408, 0.8694, 0.5757], ["O", 0.9033, 0.1074, 0.6724], ["Ti", 0.5722, 0.1492, 0.9209], ["Nb", 0.5476, 0.2652, 0.6394], ["O", 0.0827, 0.3012, 0.8852], ["O", 0.7157, 0.7186, 0.8524], ["O", 0.0572, 0.8582, 0.9358], ["O", 0.917, 0.702, 0.8857], ["O", 0.062, 0.2533, 0.6318], ["O", 0.4154, 0.8496, 0.9698], ["Ti", 0.8286, 0.1056, 0.8629], ["O", 0.2691, 0.8936, 0.6846], ["O", 0.8003, 0.3184, 0.5745], ["O", 0.9705, 0.4517, 0.6181], ["O", 0.5258, 0.4038, 0.6858], ["Nb", 0.4266, 0.893, 0.9053], ["O", 0.3442, 0.075, 0.7379], ["Ti", 0.5765, 0.7263, 0.7312], ["O", 0.0146, 0.673, 0.7831], ["O", 0.6051, 0.8205, 0.7739], ["O", 0.6739, 0.1552, 0.6134], ["O", 0.1831, 0.8132, 0.5046], ["O", 0.5978, 0.3091, 0.7551], ["O", 0.9889, 0.8115, 0.5433], ["Ti", 0.9193, 0.3359, 0.9229], ["Nb", 0.1267, 0.6829, 0.8274], ["O", 0.4327, 0.7599, 0.7183], ["O", 0.9071, 0.1812, 0.9025], ["O", 0.2834, 0.4004, 0.9461], ["Ti", 0.1115, 0.4923, 0.5778], ["O", 0.5886, 0.6379, 0.9826], ["O", 0.2719, 0.1876, 0.9076], ["Nb", 0.6659, 0.442, 0.7163], ["O", 0.1466, 0.1666, 0.7332], ["O", 0.7514, 0.538, 0.6796], ["O", 0.477, 0.2185, 0.8786], ["O", 0.2707, 0.956, 0.9301], ["O", 0.5918, 0.5742, 0.7394], ["O", 0.8142, 0.6985, 0.6119], ["O", 0.1079, 0.6147, 0.9738], ["O", 0.615, 0.3956, 0.6132], ["O", 0.489, 0.0291, 0.9302], ["O", 0.6126, 0.6108, 0.473], ["Ti", 0.1133, 0.9476, 0.5397], ["Nb", 0.7619, 0.1435, 0.5674], ["Ti", 0.3528, 0.9222, 0.5284], ["O", 0.8013, 0.4781, 0.8405], ["Ti", 0.2508, 0.235, 0.7665], ["O", 0.8443, 0.2177, 0.7573], ["O", 0.3857, 0.327, 0.6378], ["O", 0.129, 0.0325, 0.6661], ["O", 0.7813, 0.4372, 0.7573], ["Nb", 0.3836, 0.3505, 0.9072], ["O", 0.8058, 0.3652, 0.9552], ["O", 0.9133, 0.1469, 0.5904], ["O", 0.0842, 0.6156, 0.4747], ["O", 0.4843, 0.4742, 0.8983], ["O", 0.1964, 0.1489, 0.818], ["O", 0.986, 0.3482, 0.8129], ["O", 0.3744, 0.5038, 0.4811], ["Ti", 0.8475, 0.2303, 0.7017], ["Ti", 0.0909, 0.0246, 0.8193], ["O", 0.556, 0.9081, 0.8594], ["O", 0.369, 0.0125, 0.8592], ["O", 0.2271, 0.0288, 0.5214], ["O", 0.0271, 0.2902, 0.9583], ["O", 0.0384, 0.5308, 0.7043], ["O", 0.7375, 0.5333, 0.5544], ["O", 0.3959, 0.5622, 0.5711], ["O", 0.2557, 0.6827, 0.8045], ["Ti", 0.8644, 0.893, 0.5195], ["O", 0.4811, 0.2113, 0.5881], ["Nb", 0.8395, 0.3326, 0.7981], ["O", 0.8427, 0.1903, 0.5068], ["O", 0.6936, 0.0892, 0.8945], ["O", 0.6388, 0.1497, 0.9775], ["Ti", 0.9454, 0.3154, 0.5952], ["O", 0.3117, 0.8052, 0.8811], ["O", 0.1718, 0.4888, 0.6264], ["O", 0.0776, 0.9954, 0.5942], ["O", 0.3682, 0.265, 0.5105], ["O", 0.8632, 0.937, 0.8836], ["O", 0.7165, 0.299, 0.6834], ["O", 0.5321, 0.4037, 0.5333], ["O", 0.9178, 0.7113, 0.9624], ["O", 0.7371, 0.965, 0.8249], ["O", 0.1319, 0.9594, 0.767], ["O", 0.9812, 0.5872, 0.5513], ["Nb", 0.3761, 0.4431, 0.5321], ["O", 0.3688, 0.3055, 0.7321], ["Ti", 0.4872, 0.1779, 0.5338], ["Ti", 0.3482, 0.1561, 0.8489], ["O", 0.9029, 0.7336, 0.7003], ["O", 0.7735, 0.2344, 0.8371], ["Ti", 0.7078, 0.8648, 0.8729], ["O", 0.5175, 0.7498, 0.9054], ["O", 0.2934, 0.3495, 0.8591], ["O", 0.5618, 0.1092, 0.4786], ["Ti", 0.7869, 0.6819, 0.6665], ["Nb", 0.8858, 0.8622, 0.9342], ["O", 0.7737, 0.9892, 0.5498], ["Ti", 0.0161, 0.1065, 0.6351], ["O", 0.3862, 0.9089, 0.4721], ["O", 0.8408, 0.8961, 0.4644], ["O", 0.6658, 0.7569, 0.6868], ["Ti", 0.084, 0.693, 0.5213], ["O", 0.186, 0.6373, 0.56], ["O", 0.195, 0.3647, 0.7848], ["O", 0.2241, 0.4183, 0.5482], ["O", 0.4149, 0.7828, 0.545], ["O", 0.4856, 0.2781, 0.951], ["O", 0.8725, 0.9669, 0.9736], ["O", 0.9502, 0.3355, 0.6929], ["Nb", 0.1213, 0.1717, 0.9175], ["Ti", 0.0203, 0.6314, 0.9234], ["O", 0.0251, 0.3475, 0.5506], ["Nb", 0.1811, 0.8918, 0.632], ["O", 0.1365, 0.1193, 0.9757], ["Ti", 0.8368, 0.6456, 0.5605], ["Nb", 0.7948, 0.5942, 0.8764], ["O", 0.5209, 0.1723, 0.6875], ["O", 0.3978, 0.2028, 0.7974]]}, "structure_after_r2scan": {"lattice_angstrom": [[11.782, 0.0, 0.0], [0.0, 11.782, 0.0], [0.0, 0.0, 32.728]], "sites_fractional": [["Ga", 0.9692, 0.9913, 0.4439], ["In", 0.2619, 0.1774, 0.4744], ["Ga", 0.0201, 0.5043, 0.4407], ["In", 0.2697, 0.784, 0.4437], ["Ga", 0.5038, 0.0014, 0.4431], ["In", 0.7152, 0.2106, 0.4634], ["Ga", 0.5119, 0.5337, 0.4457], ["In", 0.7361, 0.7271, 0.4545], ["As", 0.1396, 0.3648, 0.4069], ["As", 0.3758, 0.1284, 0.4066], ["As", 0.1058, 0.8782, 0.403], ["As", 0.3848, 0.6396, 0.4006], ["As", 0.6124, 0.3684, 0.4127], ["As", 0.8748, 0.1425, 0.407], ["As", 0.6243, 0.8705, 0.4053], ["As", 0.8828, 0.6259, 0.4051], ["Ga", 0.0085, 0.2615, 0.3617], ["In", 0.2474, 0.0017, 0.3597], ["Ga", 0.9951, 0.7464, 0.3592], ["In", 0.2489, 0.4997, 0.3602], ["Ga", 0.5, 0.2553, 0.3624], ["In", 0.7546, 0.0037, 0.361], ["Ga", 0.5058, 0.7578, 0.3585], ["In", 0.7468, 0.4929, 0.3632], ["As", 0.1151, 0.125, 0.315], ["As", 0.385, 0.375, 0.315], ["As", 0.1151, 0.625, 0.315], ["As", 0.385, 0.875, 0.315], ["As", 0.6151, 0.125, 0.315], ["As", 0.885, 0.375, 0.315], ["As", 0.6151, 0.625, 0.315], ["As", 0.885, 0.875, 0.315], ["Ga", 0.0, 0.0, 0.27], ["In", 0.25, 0.25, 0.27], ["Ga", 0.0, 0.5, 0.27], ["In", 0.25, 0.75, 0.27], ["Ga", 0.5, 0.0, 0.27], ["In", 0.75, 0.25, 0.27], ["Ga", 0.5, 0.5, 0.27], ["In", 0.75, 0.75, 0.27], ["As", 0.1151, 0.375, 0.225], ["As", 0.385, 0.125, 0.225], ["As", 0.1151, 0.875, 0.225], ["As", 0.385, 0.625, 0.225], ["As", 0.6151, 0.375, 0.225], ["As", 0.885, 0.125, 0.225], ["As", 0.6151, 0.875, 0.225], ["As", 0.885, 0.625, 0.225], ["Ga", 0.0, 0.25, 0.18], ["In", 0.25, 0.0, 0.18], ["Ga", 0.0, 0.75, 0.18], ["In", 0.25, 0.5, 0.18], ["Ga", 0.5, 0.25, 0.18], ["In", 0.75, 0.0, 0.18], ["Ga", 0.5, 0.75, 0.18], ["In", 0.75, 0.5, 0.18], ["As", 0.1151, 0.125, 0.135], ["As", 0.385, 0.375, 0.135], ["As", 0.1151, 0.625, 0.135], ["As", 0.385, 0.875, 0.135], ["As", 0.6151, 0.125, 0.135], ["As", 0.885, 0.375, 0.135], ["As", 0.6151, 0.625, 0.135], ["As", 0.885, 0.875, 0.135], ["Ga", 0.0015, 0.9959, 0.0901], ["In", 0.2573, 0.2457, 0.0895], ["Ga", 0.0065, 0.4878, 0.0902], ["In", 0.2496, 0.7505, 0.0897], ["Ga", 0.5014, 0.9947, 0.0907], ["In", 0.7484, 0.2578, 0.0896], ["Ga", 0.4998, 0.4994, 0.0886], ["In", 0.7571, 0.7414, 0.0894], ["As", 0.1387, 0.3834, 0.0436], ["As", 0.3874, 0.1113, 0.0427], ["As", 0.1095, 0.8649, 0.0414], ["As", 0.3831, 0.6248, 0.0444], ["As", 0.6181, 0.3802, 0.0405], ["As", 0.897, 0.1349, 0.0479], ["As", 0.6221, 0.8746, 0.0459], ["As", 0.8727, 0.5909, 0.0447], ["Ga", 0.0442, 0.2305, 0.007], ["In", 0.2433, 0.996, 0.9966], ["Ga", 0.013, 0.6986, 0.008], ["In", 0.2579, 0.5178, 0.9885], ["Ga", 0.5264, 0.225, 0.0034], ["In", 0.7408, 0.028, 0.0086], ["Ga", 0.5161, 0.7409, 0.0032], ["In", 0.7386, 0.4983, 0.9829], ["O", 0.37, 0.602, 0.9463], ["Ti", 0.9807, 0.2918, 0.5058], ["O", 0.2109, 0.3603, 0.6926], ["O", 0.1267, 0.8554, 0.84], ["Ti", 0.6162, 0.9384, 0.7996], ["Nb", 0.5122, 0.1878, 0.7455], ["O", 0.9416, 0.4117, 0.4767], ["O", 0.0888, 0.7949, 0.6335], ["O", 0.9488, 0.4931, 0.907], ["O", 0.4654, 0.0131, 0.5414], ["O", 0.9715, 0.0581, 0.8214], ["Ti", 0.3243, 0.7083, 0.6848], ["O", 0.3608, 0.5561, 0.6814], ["O", 0.5858, 0.0599, 0.7684], ["O", 0.183, 0.6897, 0.7111], ["Ti", 0.6715, 0.396, 0.562], ["O", 0.7087, 0.5518, 0.9153], ["Nb", 0.1773, 0.8707, 0.8998], ["Nb", 0.2212, 0.0082, 0.7201], ["Ti", 0.0933, 0.4064, 0.663], ["O", 0.0095, 0.9956, 0.5011], ["Nb", 0.512, 0.6053, 0.926], ["O", 0.1357, 0.5236, 0.8442], ["O", 0.1207, 0.0285, 0.8841], ["Ti", 0.3427, 0.6872, 0.5748], ["O", 0.7316, 0.8044, 0.9176], ["Nb", 0.0422, 0.6429, 0.7265], ["O", 0.6595, 0.2247, 0.536], ["O", 0.1463, 0.6948, 0.8924], ["O", 0.099, 0.2222, 0.4849], ["Ti", 0.1583, 0.3766, 0.8358], ["Nb", 0.3674, 0.3952, 0.6814], ["O", 0.8042, 0.7455, 0.5191], ["O", 0.3265, 0.7425, 0.6288], ["O", 0.2585, 0.8735, 0.5718], ["O", 0.9324, 0.1032, 0.6676], ["Ti", 0.5786, 0.1316, 0.9195], ["Nb", 0.5704, 0.251, 0.6401], ["O", 0.0946, 0.3009, 0.8833], ["O", 0.7457, 0.6964, 0.8416], ["O", 0.0553, 0.854, 0.9359], ["O", 0.9269, 0.6949, 0.8846], ["O", 0.0939, 0.2591, 0.6285], ["O", 0.48, 0.7947, 0.951], ["Ti", 0.8411, 0.0923, 0.8598], ["O", 0.2697, 0.8757, 0.6846], ["O", 0.8112, 0.3225, 0.5768], ["O", 0.9897, 0.4736, 0.6157], ["O", 0.5369, 0.3923, 0.686], ["Nb", 0.457, 0.861, 0.8975], ["O", 0.3573, 0.0585, 0.7366], ["Ti", 0.5887, 0.7173, 0.7273], ["O", 0.0348, 0.6638, 0.7836], ["O", 0.6199, 0.811, 0.7697], ["O", 0.6992, 0.152, 0.614], ["O", 0.1984, 0.8134, 0.5025], ["O", 0.6134, 0.3005, 0.7541], ["O", 0.0076, 0.816, 0.5408], ["Ti", 0.9216, 0.3306, 0.9182], ["Nb", 0.1469, 0.6832, 0.8275], ["O", 0.4469, 0.7532, 0.7129], ["O", 0.926, 0.1731, 0.8979], ["O", 0.2842, 0.3856, 0.9465], ["Ti", 0.1189, 0.4911, 0.5757], ["O", 0.5964, 0.6178, 0.9788], ["O", 0.2755, 0.1752, 0.9055], ["Nb", 0.6771, 0.4349, 0.7157], ["O", 0.161, 0.1584, 0.7309], ["O", 0.7608, 0.5221, 0.6759], ["O", 0.4838, 0.2048, 0.8782], ["O", 0.2781, 0.9319, 0.939], ["O", 0.6018, 0.5648, 0.7373], ["O", 0.8269, 0.692, 0.6107], ["O", 0.108, 0.6105, 0.9731], ["O", 0.619, 0.3887, 0.6124], ["O", 0.51, 0.0012, 0.9243], ["O", 0.6188, 0.6114, 0.4716], ["Ti", 0.1273, 0.9473, 0.5358], ["Nb", 0.7857, 0.1437, 0.5665], ["Ti", 0.3669, 0.9087, 0.5253], ["O", 0.8127, 0.4515, 0.8388], ["Ti", 0.2624, 0.2266, 0.7653], ["O", 0.8862, 0.2282, 0.7473], ["O", 0.3999, 0.3145, 0.6359], ["O", 0.1592, 0.0336, 0.6614], ["O", 0.7948, 0.4322, 0.7549], ["Nb", 0.3879, 0.335, 0.9092], ["O", 0.8051, 0.3567, 0.9492], ["O", 0.9359, 0.157, 0.5885], ["O", 0.0963, 0.6197, 0.4712], ["O", 0.4933, 0.4546, 0.9041], ["O", 0.2099, 0.1384, 0.8165], ["O", 0.0045, 0.3453, 0.8112], ["O", 0.3842, 0.4912, 0.4794], ["Ti", 0.861, 0.2239, 0.6929], ["Ti", 0.1086, 0.0101, 0.8181], ["O", 0.5812, 0.8875, 0.8542], ["O", 0.3877, 0.9997, 0.8552], ["O", 0.2422, 0.0309, 0.514], ["O", 0.0274, 0.2933, 0.9551], ["O", 0.0389, 0.4987, 0.7079], ["O", 0.7467, 0.5295, 0.5526], ["O", 0.4046, 0.5495, 0.5697], ["O", 0.2726, 0.6827, 0.8024], ["Ti", 0.8796, 0.8917, 0.5179], ["O", 0.503, 0.1884, 0.5904], ["Nb", 0.8616, 0.3248, 0.7943], ["O", 0.8529, 0.1963, 0.5078], ["O", 0.7071, 0.0958, 0.8905], ["O", 0.6394, 0.1382, 0.9765], ["Ti", 0.9461, 0.3289, 0.6032], ["O", 0.3202, 0.8026, 0.8798], ["O", 0.19, 0.4813, 0.6255], ["O", 0.099, 0.0006, 0.5897], ["O", 0.383, 0.2514, 0.5158], ["O", 0.8736, 0.9254, 0.8805], ["O", 0.7198, 0.2835, 0.6808], ["O", 0.544, 0.4011, 0.5313], ["O", 0.9183, 0.6999, 0.9603], ["O", 0.7558, 0.9544, 0.8188], ["O", 0.143, 0.9488, 0.7649], ["O", 0.9932, 0.5895, 0.5475], ["Nb", 0.3839, 0.4271, 0.5294], ["O", 0.3803, 0.2914, 0.7296], ["Ti", 0.506, 0.163, 0.5357], ["Ti", 0.3606, 0.1418, 0.8476], ["O", 0.9205, 0.709, 0.6985], ["O", 0.7954, 0.2117, 0.8266], ["Ti", 0.7362, 0.8385, 0.8631], ["O", 0.5188, 0.7046, 0.8828], ["O", 0.3059, 0.3414, 0.8583], ["O", 0.5739, 0.1049, 0.4788], ["Ti", 0.8013, 0.6667, 0.6647], ["Nb", 0.8853, 0.8477, 0.9323], ["O", 0.7933, 0.9902, 0.5491], ["Ti", 0.0472, 0.1123, 0.6305], ["O", 0.3962, 0.9036, 0.469], ["O", 0.8502, 0.8946, 0.4636], ["O", 0.6823, 0.7462, 0.6843], ["Ti", 0.0966, 0.6926, 0.5185], ["O", 0.1978, 0.6355, 0.5578], ["O", 0.2111, 0.3584, 0.7834], ["O", 0.2298, 0.4172, 0.5447], ["O", 0.4255, 0.7676, 0.5394], ["O", 0.4784, 0.2509, 0.9507], ["O", 0.8574, 0.9487, 0.9715], ["O", 0.9371, 0.3338, 0.6671], ["Nb", 0.1227, 0.1704, 0.9149], ["Ti", 0.0283, 0.6257, 0.9212], ["O", 0.0311, 0.3548, 0.5558], ["Nb", 0.1983, 0.8883, 0.6283], ["O", 0.1303, 0.1235, 0.9742], ["Ti", 0.8464, 0.64, 0.5589], ["Nb", 0.8094, 0.5742, 0.8731], ["O", 0.5298, 0.1611, 0.6868], ["O", 0.4106, 0.194, 0.7956]]}, "definitions": "The barrier for holes is the channel's valence edge less the insulator's, and that for electrons is the insulator's conduction edge less the channel's. By our own rule, the glass's valence edge passes over one filled level for every 20 anions, which in oxides usually puts it 0.2 to 0.7 eV under the highest, and with nitrogen can put it further. Its conduction edge passes over up to as many empty levels that are spread over fewer than ten atoms.", "run_times": ["r²SCAN and HSE06 on the channel's crystal in our DFT code (8 atoms): 279 s on 16 vCPUs (AMD EPYC).", "melt, quench and vibrations of the glass with PET-MAD, 6 runs (96 atoms): 1,550 to 1,651 s each on 4 vCPUs (AMD EPYC).", "r²SCAN relaxation of the glass in our DFT code, 6 runs (96 atoms): 234 to 542 s each on 16 vCPUs (AMD EPYC).", "levels of the glass in our DFT code, once with HSE06 and twice with dielectric-dependent PBE0, 6 runs (96 atoms): 279 to 1,022 s each on 16 vCPUs (AMD EPYC, Intel Xeon).", "melt and quench of the insulator on the channel with PET-MAD, 10 runs (244 atoms): 596 to 1,836 s each on 16 vCPUs (AMD EPYC, Intel Xeon).", "r²SCAN relaxation of the stack in our DFT code, 10 runs (244 atoms): 278 to 617 s each on 16 vCPUs (AMD EPYC, Intel Xeon)."]}